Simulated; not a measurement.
{"formula": "Ca2ZrPd9", "space_group": "P4/mmm", "property": "relaxed structure and formation energy", "method": {"name": "r²SCAN", "program": "dft", "known_error": "On alloys and other crystals with few anions or none in our tests, it missed measured formation enthalpies by 0.05 eV per atom and volumes by 1.5% on average. Its competing phases and elements may have used any of our builds. Put on one zero, their energies agreed within 0.13 meV per atom in nine of ten, but about one magnetic run in fifty ended in another state."}, "notes": ["A learned potential took the relaxation's first steps, and DFT finished it. No distortion of lower symmetry was looked for, except any that an order of spins or orbitals brings, so the crystal may be unstable against one.", "The hull is built from a list of measured and predicted phases of these elements, in the same method. Most of those were relaxed by a learned potential and then loosely by DFT, which in a few left the potential's cell as it was.", "In our tests the cohesive energies of 22 transition metals missed by 0.4 eV per atom on average, and a compound carries its elements' errors in proportion.", "The states at the Fermi level are averaged over about 0.1 eV.", "A label such as Pd1 counts that element's sites, in the structure's order.", "Our list of phases has no other structure of this formula, so none was compared."], "values": {"formation_energy_eV_per_atom": -0.647, "energy_above_hull_meV_per_atom": 22, "cohesive_energy_eV_per_atom": 4.54, "band_gap_eV": 0.0, "states_at_fermi_level_per_eV_per_atom": 0.51, "unenhanced_sommerfeld_coefficient_mJ_per_K2_per_mol_of_atoms": 1.19, "density_g_per_cm3": 9.34, "volume_Å3_per_atom": 16.74, "magnetic_order": "none", "dimensions_of_bonding": 3, "is_polar": false, "nearest_neighbours_Å": {"Pd–Pd": 2.79, "Zr–Pd": 2.79, "Ca–Pd": 2.87}, "neighbours": {"Ca": "12 Pd (4 at 2.87, 4 at 2.89 and 4 at 2.95 Å) [cuboctahedron]", "Zr": "12 Pd (8 at 2.79 and 4 at 2.87 Å) [cuboctahedron]", "Pd1": "8 Pd at 2.79 Å and 4 Zr at 2.87 Å [cuboctahedron]", "Pd2": "8 Pd (4 at 2.87 and 4 at 2.91 Å) and 4 Ca at 2.89 Å [cuboctahedron]", "Pd3": "4 Ca at 2.87 Å and 8 Pd (4 at 2.91 and 4 at 2.92 Å) [cuboctahedron]", "Pd4": "2 Zr at 2.79 Å, 8 Pd (2 at 2.79, 4 at 2.87 and 2 at 2.92 Å) and 2 Ca at 2.95 Å [cuboctahedron]"}, "lowest_mixture_of_other_formulas": [{"formula": "CaPd3", "space_group": "R-3m", "share_of_atoms": 0.5, "formation_energy_eV_per_atom": -0.571, "structure_is_by_analogy": true}, {"formula": "CaZr2Pd9", "space_group": "P4/mmm", "share_of_atoms": 0.5, "formation_energy_eV_per_atom": -0.766, "structure_is_from": "Alexandria"}], "energy_above_that_mixture_meV_per_atom": 22}, "structure": {"cell": {"a": 4.053, "c": 12.222}, "sites": [["Ca", "2g", 0, 0, 0.3314], ["Zr", "1a", 0, 0, 0], ["Pd", "1c", 0.5, 0.5, 0], ["Pd", "2e", 0, 0.5, 0.5], ["Pd", "2h", 0.5, 0.5, 0.3287], ["Pd", "4i", 0, 0.5, 0.1564]], "relaxed_in": "r²SCAN", "before_relaxation": {"source": "a calculated one from the Alexandria database", "space_group": "P4/mmm", "cell": {"a": 4.098, "c": 12.3}, "sites": [["Ca", "2g", 0, 0, 0.3313], ["Zr", "1a", 0, 0, 0], ["Pd", "1c", 0.5, 0.5, 0], ["Pd", "2e", 0, 0.5, 0.5], ["Pd", "2h", 0.5, 0.5, 0.3286], ["Pd", "4i", 0, 0.5, 0.1566]]}}, "notes_on_the_results": {"notes": ["The formation energy is relative to fcc Ca, ω-Zr (lower in r²SCAN than its usual form) and fcc Pd (ferromagnetic in r²SCAN, unlike the real metal; the moments lower that metal by about 10 meV per Pd atom).", "No lower state came from starting with parallel or opposed spins."]}, "run_times": {"relaxation_and_ground_state": ["The learned potential PET-MAD, first guess at the structure, which DFT may not use (12 atoms): 13 s on 4 vCPUs (AMD EPYC).", "r²SCAN single point, 9 runs (12 atoms): from 15 s (144 k-points, light settings) to 57 s (144 k-points, spin-polarised, light settings) on 4 vCPUs (Intel Xeon), summing to 4.5 min.", "r²SCAN single point, 2 runs (24 atoms, 72 k-points, spin-polarised, light settings): 21 to 61 s each on 16 vCPUs (Intel Xeon).", "r²SCAN relaxation (12 atoms, 243 k-points, 4 steps): 17 s on 16 vCPUs (Intel Xeon).", "r²SCAN single point with band energies (12 atoms, 256 k-points, bands at 130 k-points): 10 s on 16 vCPUs (AMD EPYC).", "Together these used 48 vCPU-minutes."]}}